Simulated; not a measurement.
{"formula": "SbO(SO4)", "space_group": "P-1", "property": "lattice thermal conductivity", "of": {"temperature_K": 300}, "method": {"name": "harmonic phonons by finite displacements in r²SCAN", "program": "Our DFT code for the forces and phonopy 4.13 for the interpolation, with our own scripts for the force constants and sums", "known_error": "In our tests of r²SCAN, 11 of 136 crystals with a measured structure had an imaginary mode, and in 7 crystals whose lowest mode was at 20i to 73i cm⁻¹, VASP's lay within 9 cm⁻¹ of it."}, "notes": ["Wavevectors q are in the reciprocal axes of the conventional cell.", "The values leave out spin–orbit coupling.", "The remaining notes are on the crystal's structure and ground state.", "The gap in r²SCAN is typically 20 to 30% too narrow, by our tests."], "caution": "Some of these results are doubtful; see the notes after them.", "structure": {"cell": {"a": 5.172, "b": 5.684, "c": 7.596, "alpha": 67.92, "beta": 70.12, "gamma": 87.89}, "sites": [["Sb", "1a", 0, 0, 0], ["Sb", "1b", 0, 0, 0.5], ["S", "2i", 0.4087, 0.6263, 0.2353], ["O", "2i", 0.0981, 0.9508, 0.758], ["O", "2i", 0.3073, 0.77, 0.0644], ["O", "2i", 0.2821, 0.3309, 0.8555], ["O", "2i", 0.3072, 0.7179, 0.4006], ["O", "2i", 0.3337, 0.3542, 0.3036]], "relaxed_in": "r²SCAN", "starting_structure": "a calculated one from the Alexandria database"}, "values": {"conductivity_W_per_m_K": null}, "ground_state": {"method": "r²SCAN", "program": "our DFT code", "energy_above_hull_meV_per_atom": 64, "magnetic_order": "none"}, "notes_on_the_results": {"notes": ["No conductivity was calculated, since the Boltzmann equation needs every phonon to be real.", "There are imaginary modes at 5 of the 8 wavevectors that were calculated. The lowest calculated mode is 77i cm⁻¹ at q = (0, 1/2, 0). It has 59% of its kinetic energy on O, 23% on Sb and 18% on S. O moves furthest. So the crystal would distort at 0 K, unless zero-point motion prevents it. Heat can make such a structure stable, which harmonic phonons can't show."]}, "run_times": {"this_property": ["Our DFT code, r²SCAN single point, 207 runs: from 8 s (14 atoms, 128 k-points) to 22 s (28 atoms, 64 k-points) on 16 vCPUs, summing to 52 min.", "Our DFT code, r²SCAN DFPT permittivity and Born charges with their ground state (14 atoms, 84 k-points, further k-points of its own for the field's response): 46 s on 16 vCPUs (AMD EPYC).", "phonopy, phonon spectrum and thermal properties from given force constants (14 atoms): 6 s on 4 vCPUs (AMD EPYC).", "phonopy, phonon density of states from given force constants (14 atoms): 3 s on 4 vCPUs (AMD EPYC).", "Together these used 14 vCPU-hours."]}}